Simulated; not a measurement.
{"property": "binding of a point defect to a dislocation", "host": "SiC", "host_structure": "4H", "dislocation": "Frank partial of vacancy type", "burgers_vector": "1/4[0001], 2.52 Å long", "line": "⟨11-20⟩", "fault_plane": "(0001)", "core": "Si core", "form": "a bonding that a classical potential proposed, split or spread over 6 Å", "defect": "interstitial H", "series": ["Interstitials at the Frank partial of vacancy type (Si core) in 4H-SiC, by defect", "Interstitial H at the dislocations of 4H-SiC, by dislocation"], "definition": "The defect's energy in the perfect crystal less that at its best place found at the core, each over the same cell without it, so that a positive value means attraction. The defect is defined by the atoms added and removed, and may take any shape. The main value has the Fermi level at the middle of each method's own gap, and on each side the charge that HSE06 makes stable there, among those found. The cores' own bands keep their filling.", "cell": "A periodic cell of 720 atoms, 12.3 Å long along the line, has two straight dislocations of opposite sign, joined by a ribbon of Frank stacking fault. Each lies 16 Å from the nearest other, and the cell was strained to cancel its mean stress, except along the line. The two cores are chemically unlike. One dislocation takes the defect.", "method": "Plane-wave PAW DFT in our DFT code, at 0 K, with no vibrations or spin–orbit coupling. Every run has a cutoff of 330 eV (the middle of its fade, and below the program's default for many elements) and Gaussian smearing of 0.01 eV. r²SCAN relaxed the structures, at its own lattice. The values in HSE06 and a dielectric-dependent r²SCAN hybrid (15.1% exact exchange, which is 1/ε∞ in r²SCAN) are single points on those. Each supercell's energy follows our DFT code's search for lower electronic states, magnetic ones included. The reference is a perfect supercell of 768 atoms with the same length along the line. Forces are under 0.02 eV/Å, at the k-point (¼, ¼, ¼). Charged cells have Kumagai and Oba's correction, with r²SCAN's static permittivity (a mean of 10.0), and the two cells are aligned by the potential at the atoms farthest from the cores. A charge counts only where our own test finds its carriers bound to the defect, and not spread through the cell or along a core. A carrier that only a hybrid's own relaxation would trap is missed.", "search": "At the core the learned potential PET-MAD made 96 relaxations, from unlike hollows and other places and from random leaps. At each charge of the main search another learned potential relaxed 76 starts. DFT relaxed 22 structures: the lowest of those, and at other charges its own lowest and some with a bond opened. The perfect crystal was searched likewise, with 18 in DFT.", "known_errors": "This kind of calculation missed its small check against measurements. In Si, r²SCAN binds neutral O 44% and neutral B 90% more strongly than measured, and neutral Au 53% more weakly, though measurements average over sites. A weaker check of sites, mostly against images of nitride alloys, passed with 9 of 10: in eight cases in GaN, AlN and diamond (four from one experiment) r²SCAN puts the solute on the observed side of the core, as its size alone would, and in GaN it picks the dislocation that gathers more Al, but not the one that gathers more Mg. Binding energies in other hosts, and the charge levels, are unchecked. In 15 repeats, a cell with 1.8 times the atoms changed r²SCAN's binding by 0.025 eV (3%) on average, and by up to 0.08 eV (20%) for a charged dopant in GaAs. In 5, a longer line changed it by 0.016 eV (1%) on average. In 29 random cases, two searches from different seeds, one twice as wide and neither with exchanges of atoms, gave main values within 0.05 eV in 25. For a vacancy and an interstitial in SiC they differed by 0.6 and 0.7 eV (19 and 66%). In 6 cases the energy at some charge differed by over 0.1 eV, so the other charges and the levels are less sure. On 67 bindings in 14 semiconductors, r²SCAN in VASP differed by 0.024 eV (2%) on average, and at most by 0.18 eV (43%), for Cu in InP. That leaves out five in which VASP ended in another spin state, and those in which it gave no value. In 58 tests of r²SCAN, PBEsol and RPBE on small cells, these settings gave forces within 0.5% of those at 600 eV with the default cores.", "charge": {"at_the_core": 1, "in_the_perfect_crystal": 1}, "binding_energy_eV": {"r²SCAN": 1.85, "HSE06": 1.75, "dielectric-dependent r²SCAN hybrid": 1.88}, "agreement": "All find attraction. They span 0.13 eV, or 7% of their mean size.", "by_charge": {"+3": {"r²SCAN at the core": "changes the other dislocation's bonds, probably by passing carriers to it", "r²SCAN in the perfect crystal": "leaves holes in a band"}, "+1": {"r²SCAN at the core": "2 Si at 1.53–1.68 Å, 0.0 μB", "r²SCAN in the perfect crystal": "1 C at 1.11 Å, 0.0 μB", "binding_eV": {"r²SCAN": 1.85, "HSE06": 1.75}}, "0": {"r²SCAN at the core": "1 Si at 1.48 Å, 1.0 μB", "r²SCAN in the perfect crystal": "3 Si + 6 C at 1.90–2.26 Å, 1.0 μB", "binding_eV": {"r²SCAN": 2.5}}, "−1": {"r²SCAN at the core": "1 Si at 1.46 Å, 0.0 μB", "r²SCAN in the perfect crystal": "4 Si at 1.78–1.81 Å, 0.0 μB", "binding_eV": {"r²SCAN": 1.86, "HSE06": 1.81}}, "−2": {"r²SCAN at the core": "leaves electrons in a band", "r²SCAN in the perfect crystal": "not calculated"}, "−3": {"r²SCAN at the core": "leaves electrons in a band", "r²SCAN in the perfect crystal": "leaves electrons in a band"}}, "charge_levels": {"about": "Transitions between the charges that count, in eV above the perfect crystal's valence edge, so with no shallow, hydrogen-like ones. HSE06 has only the charges that r²SCAN makes stable in or near its gap, at the core or in the crystal. The core's are given only within the window in which the clean core stays neutral, as judged by the clean array's bands and by opening a bond to trap two carriers.", "r²SCAN": {"crystal's_gap": 2.61, "in_the_perfect_crystal": {"+1/−1": 1.35}, "window": [0.57, 1.74], "at_the_core": {"+1/0": 1.23, "0/−1": 1.46}, "binding_eV_with_the_Fermi_level_at_the_window's_ends": [1.85, 1.86]}, "HSE06": {"crystal's_gap": 3.14, "in_the_perfect_crystal": {"+1/−1": 1.77}, "window": [0.59, 2.27], "at_the_core": {"+1/0": 1.67, "0/−1": 1.81}, "binding_eV_with_the_Fermi_level_at_the_window's_ends": [1.75, 1.81]}}, "by_place": {"about": "r²SCAN's binding at each unlike place that it relaxed, with the charge +1 there and in the perfect crystal.", "columns": ["x from the core's middle (Å)", "y", "the clean site's volume (% over the crystal's)", "nearest atoms", "binding (eV)"], "rows": [[-2.0, 1.4, 6.2, "2 Si at 1.53–1.68 Å", 1.85], [0.1, -1.4, 8.2, "2 Si at 1.50–1.60 Å", 1.53], [2.6, -0.7, 12.5, "1 C at 1.12 Å", 1.44], [2.0, 2.1, 6.4, "1 C at 1.10 Å", 1.07]]}, "structures_in_r²SCAN": {"about": "Of the main states. Atoms are given in Å from the guest, with z along the line, and at the core y normal to (0001). The crystal's nearest neighbours are 1.89 Å apart. An interstitial's clean site is the six nearest atoms of the clean cell. A Löwdin charge depends on its basis, and suits only a comparison of the two places.", "clean_core": {"period_ang": 3.08, "in_6.16_ang_of_line": {"rings_of_3_4_5_or_7_atoms": {"5": 6, "7": 10}, "atoms_without_their_four_usual_neighbours": {"Si bonded to 3 C and 1 Si": 8}}, "shortest_and_longest_bonds_ang": {"Si–C": [1.82, 2.07], "Si–Si": [2.26, 2.51]}, "least_and_greatest_bond_angle_deg": [85, 136]}, "at_the_core": {"ang_from_the_core's_middle": 2.4, "side": "the extra half-plane's (compressed)", "clean_site's_Voronoi_volume_percent_over_the_crystal's": 6.2, "electron's_potential_energy_at_the_clean_site_over_the_far_atoms'_eV": 0.14, "nearest_atoms": "2 Si at 1.53–1.68 Å", "host_atoms_that_moved_over_0.3_bonds": 0, "Lowdin_charge_e": -0.16, "moment_added_to_the_cell_muB": 0.0, "charge_correction_eV": 0.08, "atoms": ["H 0.00 0.00 0.00", "Si -1.40 0.52 -0.31", "Si 1.45 0.20 0.82", "C 1.98 -0.61 -0.74", "C -2.05 -0.13 1.26", "Si 0.94 -2.18 -0.56", "C 1.37 2.00 1.00", "Si 1.18 0.21 -2.36", "C -1.24 2.31 -0.43", "C -0.14 -2.46 1.00", "C -2.09 -0.15 -1.86", "Si 0.57 2.72 -0.54", "Si -1.95 -1.97 1.11", "Si -1.14 0.46 2.84", "C 2.02 -0.63 2.38", "C 1.39 2.02 -2.09", "C -0.15 -2.47 -2.07"]}, "in_the_perfect_crystal": {"nearest_atoms": "1 C at 1.11 Å", "host_atoms_that_moved_over_0.3_bonds": 0, "Lowdin_charge_e": 0.26, "moment_added_to_the_cell_muB": 0.0, "charge_correction_eV": 0.08, "atoms": ["H 0.00 0.00 0.00", "C -0.56 0.08 0.95", "Si 1.31 0.80 1.05", "Si -1.58 0.79 -0.62", "C 2.08 0.13 -0.53", "C -0.59 0.13 -2.08", "Si -0.59 -1.86 1.01", "Si 1.20 0.76 -2.09", "Si 2.09 -1.78 -0.54", "Si -0.59 -1.78 -2.09", "C 1.20 -2.41 1.00", "C -1.48 -2.41 -0.55", "Si -1.48 0.77 2.54", "C 1.20 2.65 1.00", "C -1.48 2.65 -0.55", "C 2.11 0.12 2.56", "C -3.28 0.12 -0.56", "Si 0.31 3.27 -0.55", "C 1.19 -2.40 -2.08"]}}, "run_times": ["r²SCAN relaxation of the host alone in the dipole's cell, with a search for lower electronic states, in our DFT code (720 atoms): 504 s on 16 vCPUs (AMD EPYC).", "a search of a defect's sites and shapes, with the learned potential PET-MAD, 2 runs (720 to 768 atoms): 434 to 523 s each on 16 vCPUs (AMD EPYC, Intel Xeon).", "r²SCAN relaxation of the defect in the dipole's cell, with a search for lower electronic states, in our DFT code, 22 runs (721 atoms): 26 to 131 s each on one H100.", "relaxations with a learned potential, and not DFT, 11 runs (721 to 769 atoms): 15 to 30 s each on one shared H100.", "HSE06 single point of the defect in the dipole's cell, with a search for lower electronic states, in our DFT code, 3 runs (721 atoms): 43 to 46 s each on one H100.", "HSE06 single point of the host alone in the dipole's cell, with a search for lower electronic states, in our DFT code (720 atoms): 39 s on one H200.", "r²SCAN relaxation of carriers that the clean core traps, in the dipole's cell, with a search for lower electronic states, in our DFT code, 2 runs (720 atoms): 547 to 781 s each on 16 vCPUs (AMD EPYC).", "HSE06 single point of carriers that the clean core traps, in the dipole's cell, with a search for lower electronic states, in our DFT code (720 atoms): 39 s on one H200.", "dielectric-dependent r²SCAN hybrid single point of the defect in the dipole's cell, with a search for lower electronic states, in our DFT code (721 atoms): 58 s on one H100.", "dielectric-dependent r²SCAN hybrid single point of the host alone in the dipole's cell, with a search for lower electronic states, in our DFT code (720 atoms): 57 s on one H200.", "r²SCAN relaxation of the host alone in the perfect supercell, with a search for lower electronic states, in our DFT code (768 atoms): 617 s on 16 vCPUs (AMD EPYC).", "r²SCAN relaxation of the defect in the perfect supercell, with a search for lower electronic states, in our DFT code, 18 runs (769 atoms): 24 to 64 s each on one H100.", "HSE06 single point of the defect in the perfect supercell, with a search for lower electronic states, in our DFT code, 2 runs (769 atoms): 47 s each on one H100.", "HSE06 single point of the host alone in the perfect supercell, with a search for lower electronic states, in our DFT code (768 atoms): 44 s on one H200.", "dielectric-dependent r²SCAN hybrid single point of the defect in the perfect supercell, with a search for lower electronic states, in our DFT code (769 atoms): 66 s on one H100.", "dielectric-dependent r²SCAN hybrid single point of the host alone in the perfect supercell, with a search for lower electronic states, in our DFT code (768 atoms): 69 s on one H200."]}